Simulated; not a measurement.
{"formula": "ScFeNi2C", "space_group": "P4/mmm", "property": "plasma frequency and Fermi velocity", "method": {"name": "r²SCAN", "program": "The DFT code and BoltzTraP2 26.3.1", "known_error": "In our tests on 28 metals, its plasma frequencies missed the measured ones by 13% in the median and were mostly too high, most of all in the magnets Fe and FeSn, at 1.7 and 2.6 times the measured."}, "notes": ["BoltzTraP2 interpolated the bands from 175 irreducible k-points. The sums over the Fermi surface are at 300 K, without spin–orbit coupling. The plasma frequency is Drude's, unscreened. All electrons are taken to have one mean free path λ, which isn't calculated. Correlations that make electrons heavier are left out.", "These are the figures of the magnetic order that is given, and can change much with that order.", "The remaining notes are on the crystal's structure and ground state.", "r²SCAN puts the magnetic metals Cr, Fe and Co too low in energy beside many of their compounds, so one that has been made can seem unstable, most of all where that element is among its competing phases.", "r²SCAN can give a metal moments that are too large, or that the real one lacks, and can choose the wrong order."], "caution": "The crystal's structure or ground state is in some doubt; see the notes after the results.", "structure": {"cell": {"a": 3.86, "c": 3.847}, "sites": [["Sc", "1a", 0, 0, 0], ["Fe", "1c", 0.5, 0.5, 0], ["Ni", "2e", 0, 0.5, 0.5], ["C", "1d", 0.5, 0.5, 0.5]], "relaxed_in": "r²SCAN", "starting_structure": "a calculated one from the Alexandria database"}, "values": {"plasma_frequency_eV": 3.23, "rms_fermi_velocity_1e5_m_per_s": 3.1, "resistivity_times_mean_free_path_1e-16_ohm_m2": 15.2, "lowest_plasma_frequency_eV": 3.02, "highest_plasma_frequency_eV": 3.33, "resistivity_times_mean_free_path_along_best_axis_1e-16_ohm_m2": 15.1, "resistivity_times_mean_free_path_along_worst_axis_1e-16_ohm_m2": 15.6}, "ground_state": {"method": "r²SCAN", "program": "dft", "energy_above_hull_meV_per_atom": 138, "magnetic_order": "antiferromagnetic"}, "notes_on_the_results": {"notes": ["The plasma frequency is 3.33 eV in the ab plane and 3.02 along c, with a root mean square of 3.23. On their own k-mesh, these sums have 0.48 states per eV and atom at the Fermi level.", "The resistivity times λ is 15.1 × 10⁻¹⁶ Ω m² in the ab plane and 15.6 along c, with a harmonic mean of 15.2.", "The remaining notes are on the crystal's structure and ground state.", "Against the structure on which the magnetic orders were first compared, the lowest one's relaxation strains the crystal by up to 1.5%."]}, "run_times": {"this_property": ["r²SCAN single point with band energies, 3 runs (10 atoms, 1,024 k-points, spin-polarised): from 13 s (bands at 75 k-points) to 22 s (bands at 175 k-points) on 16 vCPUs (AMD EPYC), summing to 56 s.", "BoltzTraP2, band interpolation and Boltzmann transport, 2 runs (10 atoms): 6 s (12 bands, 75 irreducible k-points) and 8 s (14 bands, 175 irreducible k-points) on 4 vCPUs (Intel Xeon).", "Together these used 16 vCPU-minutes."]}}